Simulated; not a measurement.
{"formula": "Y8NiAg2", "space_group": "Cm", "property": "orbital make-up of the electronic states", "method": {"name": "r²SCAN, with Löwdin's projections of the states", "program": "our DFT code", "known_error": "In our tests on 61 crystals, our DFT code and VASP agreed within 0.05 eV on a centre and 1 point on a share nine times in ten, but another choice of orbitals often changes a share by 10 to 60% of itself, and typically moves a centre by 0.1 eV, or by 0.3 for an early metal's d and 0.7 for a metal's p."}, "notes": ["Our DFT code projects the states on free atoms' orbitals, made orthogonal by Löwdin's method, and our own script averages over energy, so counts and shares are approximate."], "caution": "The crystal's structure or ground state is in some doubt; see the notes after the results.", "structure": {"cell": {"a": 7.367, "b": 16.248, "c": 6.041, "beta": 121.69}, "sites": [["Y", "2a", 0, 0, 0], ["Y", "2a", 0.4642, 0, 0.6644], ["Y", "4b", 0.0075, 0.1153, 0.5177], ["Y", "4b", 0.2356, 0.3025, 0.8559], ["Y", "4b", 0.4673, 0.1129, 0.1786], ["Ni", "2a", 0.7434, 0, 0.1706], ["Ag", "4b", 0.241, 0.2225, 0.3558]], "relaxed_in": "r²SCAN", "starting_structure": "a calculated one from the Alexandria database"}, "values": {"filled_shells": null, "shares_at_the_fermi_level_percent": null}, "ground_state": {"method": "r²SCAN", "program": "our DFT code", "energy_above_hull_meV_per_atom": 92, "magnetic_order": "ferromagnetic", "kind_of_order_is_decided_in_this_method": false}, "notes_on_the_results": {"notes": ["A run for this analysis departs from the ground state's: a moment differs by 0.90 μB. So one of the two isn't converged, or they are in different states. For that reason its figures, which follow, don't count as the crystal's values. Filled states per atom, of the shells that this analysis covers, with their centre, and in brackets their mean energies around the 10% and the 90% mark: Y 4d, 2.1 electrons at −1.20 eV (−3.21 to −0.18); Ni 3d, 8.8 electrons at −2.33 eV (−2.56 to −1.70); Ag 4d, 9.7 electrons at −5.11 eV (−5.32 to −4.93). Energies are from the Fermi level, and states are counted down to −12 eV, or −17 for Y 4d. A shell may have gaps between its marks, and a little weight in a distant band can pull either one far out. The d shell of Y is wide enough to take in part of its neighbours' states, so its count can be too high.", "A run for this analysis departs from the ground state's: a moment differs by 0.90 μB. So one of the two isn't converged, or they are in different states. For that reason its figures, which follow, don't count as the crystal's values. States at the Fermi level, per eV and per atom of each element: Y 4d 0.942, Ni 3d 0.294 and Ag 4d 0.055. So the states there are 79% Y 4d, 3% Ni 3d, 1% Ag 4d and 17% in other orbitals. The d shell of Y is wide enough to take in part of its neighbours' states, so its share can be too high. All the states, of both spins, per eV and atom: 0.865 at the Fermi level. Below it they average 1.135 over 0.3 eV and 0.864 over 1.5 eV, and above it 1.041 and 1.117. Within 1.5 eV of the Fermi level, and averaged over about 0.1 eV, that density is highest (1.43) at +0.90 eV. It is lowest (0.55) at −1.45 eV.", "The remaining notes are on the crystal's structure and ground state.", "The magnetic order is undecided, since the lowest states are too close to rank with confidence. DFT often gives a metal weak moments that the real one lacks, so this one's may not be real."]}, "run_times": {"this_property": ["Our DFT code, r²SCAN single point with density of states, 4 runs (11 atoms, 12×12×12 k-mesh for the density of states, spin-polarised): from 10 min (7×7×7 k-mesh) to 27 min (10×10×10 k-mesh) on 16 vCPUs (Intel Xeon), summing to 83 min."]}}